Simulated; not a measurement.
{"formula": "CaMg5Sb4", "space_group": "P-3m1", "property": "dielectric response", "method": {"name": "r²SCAN perturbation theory for the field, and r²SCAN+rVV10 finite displacements for the vibrations, at 0 K", "program": "dft", "known_error": "In our tests against measurements, in r²SCAN, electronic permittivities of main-group and closed-shell compounds were typically 4% too high (65 crystals), and static ones under 20 were 4% off (85, mostly measured at room temperature)."}, "notes": ["In our tests on crystals that have gaps under 1.5 eV and no Pb or Bi, the electronic permittivity was up to 40% off.", "The indices and the reflectance, at normal incidence, hold well below the gap and above the vibrations, and the polarisability is by Clausius and Mossotti's relation. A single permittivity is a mean over directions, and the single index and the reflectance follow from the mean electronic permittivity. The principal indices are listed lowest first, and the birefringence is their spread.", "Tensors have x along a and y in the plane of a and b, and a Born tensor is that of the atom at its site's listed position, with a row for each direction of the field. An element's sites are numbered in the structure's order.", "The listed frequencies are harmonic, at Γ and transverse, with each degenerate set given once. Stability away from Γ wasn't calculated.", "The values leave out spin–orbit coupling.", "The remaining notes are on the crystal's structure and ground state.", "Without spin–orbit coupling, a narrow gap in r²SCAN+rVV10 of a compound of Sb, Te, Hg or Tl can be too wide as well as too narrow.", "With spin–orbit coupling a gap in r²SCAN+rVV10 is usually too narrow, so it needn't be nearer the real one than the gap without."], "values": {"static_permittivity": 19.9, "electronic_permittivity": 9.96, "ionic_permittivity": 9.93, "refractive_index": 3.16, "principal_refractive_indices": [3.119, 3.119, 3.23], "birefringence": 0.111, "reflectance_below_the_gap": 0.269, "electronic_polarisability_Å3_per_formula_unit": 48.3, "static_permittivity_tensor": [[20.0, 0, 0], [0, 20.0, 0], [0, 0, 19.7]], "electronic_permittivity_tensor": [[9.73, 0, 0], [0, 9.73, 0], [0, 0, 10.4]], "born_charges_e": [{"site": "Ca", "mean": 2.56, "tensor": [[2.34, 0, 0], [0, 2.34, 0], [0, 0, 3.0]]}, {"site": "Mg1", "mean": 2.92, "tensor": [[3.04, 0, 0], [0, 3.04, 0], [0, 0, 2.66]]}, {"site": "Mg2", "mean": 1.67, "tensor": [[1.68, 0, 0], [0, 1.68, 0], [0, 0, 1.66]]}, {"site": "Mg3", "mean": 1.87, "tensor": [[1.91, 0, 0], [0, 1.91, 0], [0, 0, 1.77]]}, {"site": "Sb1", "mean": -3.17, "tensor": [[-3.31, 0, 0], [0, -3.31, 0], [0, 0, -2.89]]}, {"site": "Sb2", "mean": -3.11, "tensor": [[-2.98, 0, 0], [0, -2.98, 0], [0, 0, -3.37]]}], "infrared_active_frequencies_cm-1": [55, 102, 121, 147, 157, 196, 229, 235, 249, 252], "permittivity_that_each_adds": [0.5, 0.01, 3.97, 0.55, 2.99, 0.0, 1.73, 0.0, 0.08, 0.1], "other_optical_frequencies_cm-1": [46, 80, 81, 123, 222, 228, 249, 256], "highest_polar_longitudinal_frequency_cm-1": 268}, "structure": {"cell": {"a": 4.599, "c": 14.75}, "sites": [["Ca", "1a", 0, 0, 0], ["Mg", "1b", 0, 0, 0.5], ["Mg", "2d", "1/3", "2/3", 0.1907], ["Mg", "2d", "1/3", "2/3", 0.6769], ["Sb", "2d", "1/3", "2/3", 0.3889], ["Sb", "2d", "1/3", "2/3", 0.874]], "relaxed_in": "r²SCAN+rVV10", "starting_structure": "a calculated one, made by putting other elements into a structure from the Materials Project or the Crystallography Open Database and relaxing it with the learned potential PET-OMat"}, "ground_state": {"method": "r²SCAN+rVV10", "program": "dft", "energy_above_hull_meV_per_atom": 5, "magnetic_order": "none"}, "notes_on_the_results": {"notes": ["Of the 9.93 that the ions add to the mean permittivity, 3.97 comes from the vibration at 121 cm⁻¹ (kinetic energy 83% Mg and 16% Sb), 2.99 from that at 157 cm⁻¹ (49% Mg, 29% Ca and 22% Sb) and 1.73 from that at 229 cm⁻¹ (84% Mg and 16% Sb). The lowest vibration that adds 0.1 or more is at 55 cm⁻¹ (70% Sb and 22% Mg), and adds 0.50. The polar vibrations' mean frequency, weighted by what each adds and taken over inverse squares, is 127 cm⁻¹.", "The lowest optical vibration's kinetic energy is 85% Sb and 15% Mg, and the highest one's 86% Mg and 14% Sb.", "The structure's symmetry forbids piezoelectricity."]}, "run_times": {"this_property": ["r²SCAN+rVV10 finite-difference Γ-point phonons with their ground state (10 atoms, 72 k-points): 35 s on 16 vCPUs (AMD EPYC).", "r²SCAN DFPT permittivity and Born charges with their ground state (10 atoms, 72 k-points, 243-point k-mesh for the density and further k-points of its own for the field's response): 49 s on 16 vCPUs (AMD EPYC).", "Together these used 22 vCPU-minutes."]}}